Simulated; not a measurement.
{"formula": "RaBe(PO4)F", "space_group": "Cc", "property": "spin–orbit splittings at the band edges", "method": {"name": "r²SCAN with spin–orbit coupling", "program": "dft", "known_error": "In our tests on 11 semiconductors with no atom heavier than tellurium, r²SCAN's split-off energies were typically 5% under the measured ones (in Carrier and Wei, arXiv:cond-mat/0403409), while its gaps are usually too narrow, and its spin splittings have had only one test against measurement (Sakano et al., arXiv:1205.3005)."}, "notes": ["The bands, and so the gap, were made self-consistent with spin–orbit coupling, with no atom moved.", "Coordinates of k are in the reciprocal axes of the conventional cell.", "The remaining notes are on the crystal's structure and ground state.", "Nearly all the compounds of Ra from which the hull is built are copies of like elements' compounds, so a missing competing phase is likelier than usual.", "The gap in r²SCAN is typically 20 to 30% too narrow, by our tests."], "values": {"r²SCAN_gap_without_the_coupling_eV": 6.61, "r²SCAN_gap_with_the_coupling_eV": 6.58, "valence_top_at": "near k = (0.37, 0.42, 0.1)", "conduction_bottom_at": "near k = (0, 0, 0.01)", "valence_spin_splitting_meV": 53, "valence_spin_splitting_coefficient_α_eV_Å": 0.31, "conduction_spin_splitting_meV": 1, "conduction_spin_splitting_coefficient_α_eV_Å": 0.09}, "structure": {"cell": {"a": 7.007, "b": 7.02, "c": 9.157, "beta": 112.26}, "sites": [["Ra", "4a", 0, 0.1262, 0], ["Be", "4a", 0.0915, 0.3873, 0.6654], ["P", "4a", 0.4276, 0.1395, 0.835], ["O", "4a", 0.0828, 0.2074, 0.3406], ["O", "4a", 0.212, 0.1844, 0.7088], ["O", "4a", 0.4031, 0.1244, 0.9956], ["O", "4a", 0.4978, 0.0571, 0.2968], ["F", "4a", 0.2442, 0.4557, 0.1557]], "relaxed_in": "r²SCAN", "starting_structure": "a guess, made by putting other elements into another crystal's structure, with its cell estimated from like compounds, by learned potentials and a fit to DFT's volumes"}, "ground_state": {"method": "r²SCAN", "program": "dft", "energy_above_hull_meV_per_atom": 0, "magnetic_order": "none"}, "notes_on_the_results": {"notes": ["Without the coupling, neither edge is a threefold level that lies clear of the other bands, so no split-off energy is given.", "Spins at the valence edge: the band's two branches lie 53 meV apart. The edge lies 0.138 Å⁻¹ from the zone-boundary point k = (0.5, 0.5, 0), where time reversal makes them meet, and 25 meV higher than the band there. Near that point they part by 2αk, with a linear coefficient α of 0.31 eV Å roughly along [3 3 −1], 0.06 roughly along [2 1 3], and next to nothing at right angles to both. The spins keep mostly to one axis, roughly along [2 1 0]. Their component along it makes up 97% of their squared length, with each direction of k weighted by its splitting squared. The points that are equivalent to it, or nearly, have other axes, and over them all the share is 81%. Rashba's pattern makes up 5% of the spins' squared length, with the same weights.", "Spins at the conduction edge: the band's two branches lie within 1 meV of each other. Near Γ they part by 2αk, with a linear coefficient α of 0.09 eV Å roughly across [1 0 0] and next to nothing along it. The spins circle round the point at right angles to k, in Rashba's pattern. Their component along any one axis makes up at most 54% of their squared length, with each direction of k weighted by its splitting squared. Rashba's pattern makes up 100% of the spins' squared length, with the same weights."]}, "run_times": {"this_property": ["r²SCAN+SOC single point with band energies (16 atoms, 48 k-points, with a search for the band edges over many further k-points): 14 min on 16 vCPUs (Intel Xeon)."]}}